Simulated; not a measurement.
{"formula": "AgNi2TeO6", "space_group": "P1", "property": "magnetic ground state among collinear orders", "method": {"name": "r²SCAN+U (U = 2.4 eV on Ni)", "program": "dft", "known_error": "On oxides and halides with a U in our tests, it told rightly whether a magnet has a net moment or is an antiferromagnet in 158 of 184, missed measured ordered moments by 0.3 μB on average, and gave an order to 10 of 11 that really have none. Its competing phases and elements may have used one too. Put on one zero, their energies agreed within 0.13 meV per atom in nine of ten, but about one magnetic run in fifty ended in another state."}, "notes": ["The moments are spins alone, and a site's is that within a sphere whose radius is about 0.4 of its atom's shortest bond.", "A label such as Ni1 counts that element's sites, in the structure's order.", "The values with spin–orbit coupling rest on a further run, with no atom moved and the spins started along c. All the others leave it out."], "caution": "Some of these results are doubtful; see the notes after them.", "values": {"magnetic_order": "ferrimagnetic", "kind_of_order_is_decided_in_this_method": true, "net_moment_μB_per_formula_unit": 1.0, "magnetisation_T": 0.1, "site_moments_μB": {"Ag": 0.42, "Ni1": -1.63, "Ni2": 1.69, "O1": 0.07, "O5": 0.07, "O6": 0.14, "O2": 0.16, "O4": 0.04}, "with_spin_orbit": {"sizes_of_spin_moments_μB": {"Ag": 0.42, "Ni": 1.66, "O": {"from": 0.01, "to": 0.16}}, "net_spin_moment_μB_per_formula_unit": 0.99}, "without_it_on_the_same_k_points": {"sizes_of_spin_moments_μB": {"Ag": 0.42, "Ni": 1.66, "O": {"from": 0.01, "to": 0.16}}, "net_spin_moment_μB_per_formula_unit": 1.0}, "list_of_orders_from_another_structure_or_filling": [{"order": "the ground state's order (spins opposed in all of the Ag–Ni pairs at 2.94 Å, none at 3.11 Å, all at 3.53 Å and all of the Ni–Ni pairs at 3.96 Å)", "energy_meV_per_magnetic_atom": -38}, {"order": "spins opposed in none of the Ag–Ni pairs at 2.94 Å, none at 3.11 Å, all at 3.53 Å and all of the Ni–Ni pairs at 3.96 Å", "energy_meV_per_magnetic_atom": -30}, {"order": "spins opposed in none of the Ag–Ni pairs at 2.94 Å, 1/3 at 3.11 Å, 1/3 at 3.53 Å and 2/3 of the Ni–Ni pairs at 3.96 Å", "energy_meV_per_magnetic_atom": -21}, {"order": "Ag opposed to Ni (spins opposed in all of the Ag–Ni pairs at 2.94 Å, all at 3.11 Å, all at 3.53 Å and none of the Ni–Ni pairs at 3.96 Å)", "energy_meV_per_magnetic_atom": -15.6}, {"order": "parallel spins", "energy_meV_per_magnetic_atom": 0}]}, "structure": {"cell": {"a": 5.133, "b": 5.263, "c": 5.537, "alpha": 63.52, "beta": 89.52, "gamma": 61.17}, "sites": [["Ag", "1a", 0, 0, 0], ["Ni", "1a", 0.2056, 0.5874, 0.6055], ["Ni", "1a", 0.7228, 0.5579, 0.1406], ["Te", "1a", 0.5159, 0.9694, 0.5422], ["O", "1a", 0.1336, 0.0868, 0.3385], ["O", "1a", 0.3249, 0.1036, 0.8081], ["O", "1a", 0.46, 0.4032, 0.359], ["O", "1a", 0.5602, 0.5457, 0.7997], ["O", "1a", 0.7863, 0.7805, 0.3402], ["O", "1a", 0.9066, 0.7612, 0.8135]], "relaxed_in": "r²SCAN+U (U = 2.4 eV on Ni)", "starting_structure": "a calculated one from the Alexandria database"}, "ground_state": {"method": "r²SCAN+U", "program": "dft", "energy_above_hull_meV_per_atom": 44}, "notes_on_the_results": {"notes": ["By their coarse meshes of k-points, the list's energies can be several meV off.", "The runs in the list of orders had another structure, spin state or filling of the orbitals than the ground state, so their energies don't measure the coupling of its spins.", "The crystal's relaxation began in space group R3 with 10 atoms in the primitive cell, and didn't keep that symmetry.", "Spins are opposed in all of the Ag–Ni1 pairs at 2.90 Å and in none of the Ag–Ni2 pairs at 3.04 Å. The pairs that O bridges at over 140° are Ni–O–Ni at 3.90 Å (144°) and 4.14 Å (143°), all opposed.", "This is the lowest state found from 21 collinear starts. The list's distances and energies, per Ag or Ni atom, are from rougher runs with fewer k-points, on the structure to which parallel spins first relaxed. With the two compared states relaxed and with the full k-points, this state lies 26 meV per Ag or Ni atom below parallel spins. The list leaves out further states, from −18.4 up.", "Parallel spins gain 32 meV per Ag or Ni atom on leaving the crystal's symmetry, under which the electrons share a degenerate level's orbitals equally. That comes from filling some of those orbitals rather than others, together with the distortion, and mostly from the filling if the atoms hardly move. The comparison of the orders allows for it.", "The electrons with a U may settle in several states, and this is the lowest that a search found in this cell.", "The crystal has moments on Ag, which has no U, and in our tests on such compounds so narrow a gap in r²SCAN+U was typically a seventh of HSE06's."]}}